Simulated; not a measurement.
{"formula": "La3CrIn3Ge2", "space_group": "P-62m", "property": "orbital make-up of the electronic states", "method": {"name": "r²SCAN, with Löwdin's projections of the states", "program": "our DFT code", "known_error": "In our tests on 61 crystals, our DFT code and VASP agreed within 0.05 eV on a centre and 1 point on a share nine times in ten, but another choice of orbitals often changes a share by 10 to 60% of itself, and typically moves a centre by 0.1 eV, or by 0.3 for an early metal's d and 0.7 for a metal's p."}, "notes": ["Our DFT code projects the states on free atoms' orbitals, made orthogonal by Löwdin's method, and our own script averages over energy, so counts and shares are approximate.", "A shell's centre is the mean energy of the middle 80% of its filled states, over all its element's atoms, and its marks are the means around their 10% and 90% points. Its count includes its share of the bonds, so a formally empty shell has one too.", "Energies are from the Fermi level, and states are counted down to −12 eV, or −17 for La 5d, Cr 3d, In 5s, In 5p, Ge 4s and Ge 4p. A shell may have gaps between its marks, so its centre is a mean and needn't be a level. Weight in a distant band can pull a mark far out, and the centre too.", "Densities of states are of both spins, and are converged to about 5%, except beside narrow peaks and in dips. Those at the Fermi level are averaged over about 0.1 eV, so beside a steep edge they take in its tail.", "The rest of the states lies in shells that aren't named, such as most elements' outer s, or in no orbital, as between the atoms. Most metals' empty p shells aren't projected on, so their neighbours' counts and shares take in part of that weight.", "The d shell of La is wide enough to take in part of the neighbours' states, so its weight in the filled states and at the Fermi level can be too high.", "The f shell of La is empty in the free atom, so its count is mixed in from other states, and its weight in the filled states and at the Fermi level depends much on the projection.", "These states are calculated without spin–orbit coupling, which would split In 5p.", "The remaining notes are on the crystal's structure and ground state.", "r²SCAN puts the magnetic metals Cr, Fe and Co too low in energy beside many of their compounds, so one that has been made can seem unstable, most of all where that element is among its competing phases.", "r²SCAN can give a metal moments that are too large, or that the real one lacks, and can choose the wrong order."], "values": {"filled_shells": {"La 5d": {"electrons_per_atom": 2.2, "centre_eV": -2.2, "lower_mark_eV": -6.7, "upper_mark_eV": -0.5}, "La 4f": {"electrons_per_atom": 0.2, "centre_eV": -1.54, "lower_mark_eV": -4.2, "upper_mark_eV": -0.4}, "Cr 3d": {"electrons_per_atom": 4.9, "centre_eV": -2.0, "lower_mark_eV": -3.1, "upper_mark_eV": -0.9}, "In 5s": {"electrons_per_atom": 1.1, "centre_eV": -5.68, "lower_mark_eV": -8.2, "upper_mark_eV": -2.3}, "In 5p": {"electrons_per_atom": 2.0, "centre_eV": -2.59, "lower_mark_eV": -7.0, "upper_mark_eV": -0.8}, "Ge 4s": {"electrons_per_atom": 1.3, "centre_eV": -8.36, "lower_mark_eV": -9.2, "upper_mark_eV": -4.9}, "Ge 4p": {"electrons_per_atom": 2.8, "centre_eV": -2.22, "lower_mark_eV": -5.0, "upper_mark_eV": -0.9}}, "states_at_the_fermi_level_per_eV_per_atom": 0.33, "mean_states_per_eV_per_atom_in_ranges_from_the_fermi_level": {"−1.5 to 0 eV": 0.57, "−0.3 to 0 eV": 0.35, "0 to 0.3 eV": 0.31, "0 to 1.5 eV": 0.69}, "shares_at_the_fermi_level_percent": {"La 5d": 52, "In 5p": 18, "Cr 3d": 11, "Ge 4p": 7, "La 4f": 5, "In 5s": 2, "Ge 4s": 1, "the rest": 4}, "states_at_the_fermi_level_per_eV_per_atom_of_its_element": {"La 5d": 0.51, "La 4f": 0.046, "Cr 3d": 0.32, "In 5s": 0.018, "In 5p": 0.18, "Ge 4s": 0.018, "Ge 4p": 0.099}}, "structure": {"cell": {"a": 7.613, "c": 4.532}, "sites": [["La", "3f", 0.4086, 0, 0], ["Cr", "1a", 0, 0, 0], ["In", "3g", 0.7575, 0, 0.5], ["Ge", "2d", "1/3", "2/3", 0.5]], "relaxed_in": "r²SCAN", "starting_structure": "a calculated one from the Alexandria database"}, "ground_state": {"method": "r²SCAN", "program": "our DFT code", "energy_above_hull_meV_per_atom": 23, "magnetic_order": "antiferromagnetic"}, "notes_on_the_results": {"notes": ["Within 1.5 eV of the Fermi level the density of states, per eV and atom and averaged over about 0.1 eV, is highest (1.10) at +1.05 eV. Within 1.5 eV of the Fermi level it is lowest (0.30) at +0.20 eV."]}, "run_times": {"this_property": ["Our DFT code, r²SCAN single point with density of states (18 atoms, 144 k-points, 800-point k-mesh for the density of states, spin-polarised): 95 s on 16 vCPUs (AMD EPYC)."]}}